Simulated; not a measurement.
{"title": "HCl splitting its H–Cl bond, from starts over Zr and O, on hydroxylated monoclinic ZrO₂(-111), with 4.5 bridging OH per nm²", "sort": "an etchant's dissociation", "process": "chemical etching, by neutral molecules or atoms in a vacuum, with no ions, light or solvent", "equation": "the surface + HCl(g) → Cl (on 1 Zr) + H (on 1 O)", "notation": "A star marks an atom that is bound to the rest of the solid, a dot a dangling bond, and (g) one molecule or atom in the gas.", "surface": "hydroxylated monoclinic ZrO₂(-111), with 4.5 bridging OH per nm².", "molecules": ["HCl, hydrogen chloride"], "series": [{"series": "A molecule parts over two of the surface's atoms (the proton's relay: none; the surface: hydroxylated monoclinic ZrO₂(-111), with 4.5 bridging OH per nm²; the atoms to which its halves are drawn: Zr and O)", "what_changes": "the etchant", "here": "HCl"}, {"series": "A molecule parts over two of the surface's atoms (the etchant: HCl; the proton's relay: none; the atoms to which its halves are drawn: a cation and O)", "what_changes": "the surface and its site", "here": "hydroxylated monoclinic ZrO₂(-111), with 4.5 bridging OH per nm²; Zr and O"}], "method": {"slab": "The slab was cut from the bulk crystal, with 3 trilayers, of which the lowest is held. Water was split on it, at places that were sought with the learned potential PET-MAD and ranked in r²SCAN+rVV10. Its back has the same ending, which is held too. For this record DFT relaxed all but the 45 held atoms of the slab's 126 (Zr₃₆H₁₂O₇₈), in a periodic cell of 11.97 by 12.18 Å at 114° (1.33 nm²) that is 25 Å high. The cell's sides and the held atoms' places were set beforehand, with our DFT code, another plane-wave PAW code.", "dft": "Plane-wave PAW DFT in VASP 6.6.1, with a cutoff of 500 eV, the Γ point alone, Gaussian smearing of 0.01 eV and a dipole correction. Each gas is one molecule in a box, at the same cutoff. The PAW datasets are VASP's Cl_h, H_GW, O_GW_new and Zr_sv_GW, whose projectors are applied in real space on slabs. Structures were converged on r²SCAN+rVV10's own forces, to 0.03 eV/Å unless a doubt says otherwise, by our optimiser, in which a learned potential only chooses the next point. Each energy is then a single point from a fresh start, with its total moment held at a whole number. Where a closed shell on a slab had orbitals that polarise easily, or a narrow gap, a start with opposed moments was tried too, and a triplet if that won, if the gap was narrow or, in r²SCAN+rVV10, if one atom had filled and empty levels close together. A molecule with a small gap was tried at other total moments. Other methods began from r²SCAN+rVV10's moments, and on a slab kept an open shell's total. The lowest state is given, and that search can miss a lower one. The values in HSE06-D3(BJ), rev-vdW-DF2 and RPBE are such single points on r²SCAN+rVV10's structures, and not those methods' own minima or saddles. RPBE has no dispersion term, so can put a state that dispersion binds, as it does a large adsorbed molecule, far too high. Short launches in RPBE start each run, seed its spins, and print the charges of r²SCAN+rVV10's orbitals, which they then hold still. Their energies and forces, of which VASP can warn, aren't used. HSE06's exact exchange is on VASP's coarser grid (PRECFOCK = Fast), which by an estimate puts about 1% of such cases off by 0.02 to 0.05 eV, or over 10% of a small value.", "search": "Paths were searched with the potential PET-MAD (PET-MAD-S 1.6, learned from r²SCAN without spin), with D3(BJ) added. From 4 choices of reacting atoms it relaxed 128 poses with the bonds half made, tried to climb from 17 of them to saddles, and drove the bonds from 16 other starts, and found 16 paths, repeats included. One of the lowest paths was then tried in DFT. A lower path, or another reaction altogether, may exist. Any barrier between the gas and the path's start wasn't searched for in DFT. Beside those counts, a second search from 30 new starts, with another learned potential, offered DFT two further paths.", "zero_point_terms": "They are harmonic, from the vibrations of 11 atoms at and around the reacting bonds, with all the others held. DFT's are from central differences of 0.03 Å, which soften the turning of an X–H, so that a free H₂'s or HF's reads up to about 200i cm⁻¹. "}, "known_errors": ["This sort of step hasn't been checked against measurements. Where 17 saddles from the same search were set against experiments, mostly for small molecules on silicon and metals, r²SCAN+rVV10's energy from the gas was off by 0.38 eV on average (70% of their mean size), and too low in 16. These checks, and any counts of repeated searches, are from calculations in our DFT code, another code. The quickest 26 of 28 steps that were searched afresh in both codes had the same sort of outcome, though in one a search found only a part of the path. Their r²SCAN+rVV10 barriers and other energies differed by a mean 0.018 eV (under 2%), and by at most 0.05 eV but for two reaction energies (0.13 and 0.28 eV), whose searches probably found different products. The other 2 weren't compared.", "In a random 44 steps with a whole barrier, a harder search from another seed moved that by a mean 0.04 eV (3%), and lowered no highest saddle by over 0.05 eV, but in two it found only a barrier 0.3 or 0.5 eV (5 or 48%) higher. Of eight with a partial or stray path, it lowered one by 1.05 eV (75% of those barriers' mean). Of 11 with no barrier, it gave a saddle in one. ", "Energies are electronic ones, extrapolated to no smearing, with no zero-point, thermal or entropy terms and no spin–orbit coupling. They hold for this slab and coverage, and the slab's size wasn't varied for this case."], "reacting_bonds": {"mechanism_searched": "The molecule's Cl is drawn towards Zr, but may end elsewhere. Its H is drawn towards O, but may end elsewhere.", "site_and_mechanism": "over two bonded atoms", "bonds_to_break": ["Cl127–H128"], "pairs_that_the_search_drew_together": ["Zr100–Cl127", "O109–H128"]}, "outcome": "No barrier was found along this path. DFT followed it downhill to the reacted state. It starts 0.17 eV below the reactants apart, with the gas's nearest atom 3.0 Å from one of the surface's.", "values": [{"quantity": "barrier from the path's start to its end", "definition": "No saddle was found, in r²SCAN+rVV10. The other methods didn't test that.", "eV": {"r²SCAN+rVV10": 0.0}}, {"quantity": "reaction energy", "definition": "The energy of the path's end less that of the reactants apart. It's negative where the step releases energy. The product is the minimum in which this path ends, and may not be the lowest.", "eV": {"r²SCAN+rVV10": -1.58, "HSE06-D3(BJ)": -1.68, "rev-vdW-DF2": -1.37, "RPBE": -0.76}, "agreement": "The slab's 3 methods with dispersion agree on the sign, and span 0.31 eV, or 20% of r²SCAN+rVV10's value. RPBE, without dispersion, has the same sign as r²SCAN+rVV10.", "zero_point_term_to_add_eV": {"r²SCAN+rVV10": 0.15}}], "notes": ["A separate search over sites and conformers found no product of this equation alone that lies more than 0.05 eV below this path's."], "states": {"about": "All of these are r²SCAN+rVV10's, unless a key names another method. An atom's number is its place in the cell, and a bonded neighbour is any atom within about 1.3 times the sum of the covalent radii, which at a saddle can be a mere contact. Energies count from the surface before the step, with any arriving gas far away. Stiff vibrations are the harmonic ones above 1300 cm⁻¹, of the atoms around the reacting bonds alone. A slab's gap and edges are those of the whole thin slab at its k-points, surface states and underside included, so they aren't the material's own. Where a molecule has no bound empty level, its LUMO is a state of its box. The dipole is the whole cell's, and is positive where its positive end is on top. Bader's charges are from VASP's smooth valence density, in basins that critic2 found, and in tests lay up to 0.23 e from those of our DFT code (about 6% of Si's, and 10% of H's). ", "in_order": [{"state": "the surface before the step", "is": "a minimum", "bonded_neighbours_Å": {"Zr100": "O79 1.98, O107 2.05, O94 2.09, O113 2.10, O109 2.21, O89 2.32", "O109": "Zr98 2.09, Zr100 2.21, Zr104 2.26"}, "bader_charges_e": {"Zr100": 2.63, "O109": -1.34}, "gap_eV": {"r²SCAN+rVV10": 4.43, "HSE06-D3(BJ)": 5.54}, "band_edges_from_the_vacuum_eV": {"r²SCAN+rVV10": {"highest_filled": -6.52, "lowest_empty": -2.1}, "HSE06-D3(BJ)": {"highest_filled": -7.23, "lowest_empty": -1.69}}, "dipole_e_Å": -0.01}, {"state": "the arriving gas", "is": "a molecule of HCl", "lengths_Å": {"Cl127–H128": 1.28}, "stiff_vibrations_per_cm": [2979], "bonded_neighbours_Å": {"Cl127": "H128 1.28", "H128": "Cl127 1.28"}, "bader_charges_e": {"Cl127": -0.3, "H128": 0.3}, "homo_lumo_gap_eV": {"r²SCAN+rVV10": 7.79, "HSE06-D3(BJ)": 8.3}}, {"state": "the path's start", "is": "no minimum, but the point from which DFT's free relaxation began, as the potential's search placed it", "energy_eV": -0.17, "lengths_Å": {"Cl127–H128": 1.28, "Zr100–Cl127": 4.29, "O109–H128": 2.99}}, {"state": "the path's end", "is": "a minimum", "energy_eV": -1.58, "lengths_Å": {"Cl127–H128": 2.13, "Zr100–Cl127": 2.63, "O109–H128": 0.99}, "stiff_vibrations_per_cm": [3338], "bonded_neighbours_Å": {"Zr100": "O107 1.99, O79 2.06, O94 2.10, O113 2.11, O89 2.30, O109 2.52, Cl127 2.63", "O109": "H128 0.99, Zr98 2.20, Zr104 2.44, Zr100 2.52", "Cl127": "Zr100 2.63", "H128": "O109 0.99"}, "bader_charges_e": {"Zr100": 2.63, "O109": -1.38, "Cl127": -0.74, "H128": 0.64, "sum over the atoms from the gas": -0.11}, "gap_eV": {"r²SCAN+rVV10": 4.42, "HSE06-D3(BJ)": 5.52}, "dipole_e_Å": -0.36}]}, "structures": {"about": "Positions in Å of the reacting groups and the atoms that hold them, with the vacuum along +z. The minima and saddles are r²SCAN+rVV10's. The slab is periodic in its plane, so two bonded atoms may be printed a cell apart.", "the path's start": "O79 5.21 10.29 12.45; O89 3.11 11.16 13.70; O94 7.26 11.29 14.26; Zr98 8.44 9.49 14.33; Zr100 5.27 10.67 14.39; Zr104 4.97 7.24 14.80; O107 4.85 12.63 14.80; O109 6.52 8.91 14.93; O113 4.00 9.17 15.11; Cl127 5.51 9.93 18.62; H128 6.48 9.70 17.81", "the path's end": "O79 5.23 10.29 12.49; O89 3.11 11.16 13.74; O94 7.27 11.24 14.19; Zr98 8.56 9.52 14.28; Zr100 5.25 10.78 14.49; Zr104 4.92 7.15 14.81; O107 4.83 12.72 14.61; O109 6.67 8.82 15.15; O113 4.08 9.11 15.03; Cl127 5.83 10.98 17.04; H128 6.54 9.24 16.03"}, "notes_on_the_results": {"doubts": ["Every OH bridges two Zr, whereas half of those on the like face of HfO₂ are terminal, so the two differ in their sites as well as their cation."]}, "run_times": ["search for the step's paths with the learned potential PET-MAD and D3(BJ) (128 atoms): 1,353 s on 16 vCPUs (AMD EPYC).", "starts for a second search with the learned potential PET-MAD and D3(BJ) (128 atoms): 407 s on 8 vCPUs (AMD EPYC).", "searches for saddles and their ends with a learned potential, and not DFT (128 atoms): 15 s on one shared H100.", "single points on a second search's paths with the learned potential PET-MAD and D3(BJ) (128 atoms): 114 s on 4 vCPUs (AMD EPYC).", "r²SCAN+rVV10 relaxation in VASP, with the learned potential PET-MAD choosing the steps, 4 runs (126 to 128 atoms): 488 to 723 s each on 32 vCPUs (AMD EPYC, Intel Xeon).", "r²SCAN+rVV10 single point in VASP, after a rough start in RPBE, 6 runs (126 to 128 atoms): 325 to 501 s each on 32 vCPUs (AMD EPYC, Intel Xeon).", "r²SCAN+rVV10 relaxation of a molecule in VASP, with the learned potential PET-MAD choosing the steps (2 atoms): 57 s on 8 vCPUs (AMD EPYC).", "r²SCAN+rVV10 single point of a molecule in VASP, after a rough start in RPBE (2 atoms): 91 s on 8 vCPUs (AMD EPYC).", "r²SCAN+rVV10 search for saddles and their ends in VASP, with the learned potential PET-MAD choosing the steps (128 atoms): 2,244 s on 32 vCPUs (AMD EPYC).", "search for the lowest product with the learned potential PET-MAD and D3(BJ) (128 atoms): 556 s on 16 vCPUs (AMD EPYC).", "rev-vdW-DF2 single point of a molecule in VASP, after a rough start in RPBE (2 atoms): 48 s on 8 vCPUs (AMD EPYC).", "RPBE single point of a molecule in VASP, after a rough start in RPBE (2 atoms): 26 s on 8 vCPUs (AMD EPYC).", "HSE06-D3(BJ) single point of a molecule in VASP, after a rough start in RPBE (2 atoms): 37 s on 8 vCPUs (AMD EPYC).", "rev-vdW-DF2 single point in VASP, after a rough start in RPBE, 2 runs (126 to 128 atoms): 364 to 433 s each on 16 vCPUs (AMD EPYC).", "RPBE single point in VASP, after a rough start in RPBE, 2 runs (126 to 128 atoms): 358 to 367 s each on 16 vCPUs (AMD EPYC).", "HSE06-D3(BJ) single point in VASP, after a rough start in RPBE, 2 runs (126 to 128 atoms): 1,160 to 1,395 s each on 32 vCPUs (AMD EPYC).", "r²SCAN+rVV10 force constants by finite differences in VASP, 2 runs (126 to 128 atoms): 5,707 to 8,718 s each on 32 vCPUs (AMD EPYC).", "r²SCAN+rVV10 force constants by finite differences in VASP (2 atoms): 359 s on 8 vCPUs (AMD EPYC)."]}